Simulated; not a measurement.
{"formula": "Ba3Pt2O7", "space_group": "Cc", "property": "surface energy and work function", "of": {"face": "(1 3 0)", "terminations": ["Ba, with Ba3O2 at 0.18 Å beneath it as cut", "Ba6O, with 4 O at 0.26 Å beneath it as cut"]}, "method": {"name": "r²SCAN on a slab", "program": "dft", "known_error": "In our r²SCAN tests on four faces of Fe and Ni, work functions were 0.25 to 1.0 eV too low, and Fe's mean surface energy matched measurement; other magnets' are untested."}, "notes": ["The slab was started in the crystal's magnetic order, and no other was tried at the face.", "The surface stress is rough: in our test on one face of a metal, it went from 0.8 to 1.9 N/m with the mesh and the thickness.", "The moments are sizes, for each element's outermost atoms, however deep those lie. Each is within a sphere whose radius is about 0.4 of its atom's shortest bond, so a change in that bond at the face changes the value by that alone.", "The slab's two sides differ, so its energy and stress are their means, and any pair of numbers is in the order of the terminations.", "The slab is bare and stoichiometric. A learned potential (PET-OMat) chose its cut and starting positions, from which r²SCAN relaxed it, with its middle held. A reconstruction may have been missed, and no other thickness was tried.", "The values leave out spin–orbit coupling.", "The remaining notes are on the crystal's structure and ground state.", "Without a U, r²SCAN can turn an insulating oxide or halide with moments into a metal.", "The magnetic orders were compared without spin–orbit coupling, which is strong on Pt, and can change which is lowest.", "r²SCAN can give a metal moments that are too large, or that the real one lacks, and can choose the wrong order."], "caution": "The crystal's structure or ground state is in some doubt; see the notes after the results.", "structure": {"cell": {"a": 10.17, "b": 17.544, "c": 8.728, "beta": 90.67}, "sites": [["Ba", "4a", 0, 0.0033, 0], ["Ba", "4a", 0.0047, 0.3288, 1.0036], ["Ba", "4a", 0.1387, 0.4879, 0.7286], ["Ba", "4a", 0.1542, 0.1512, 0.2355], ["Ba", "4a", 0.162, 0.1674, 0.7481], ["Ba", "4a", 0.494, 0.1696, 0.9919], ["Pt", "4a", 0.2704, 0.333, 0.2457], ["Pt", "4a", 0.3359, 0.0137, 0.8549], ["Pt", "4a", 0.3331, 0.3326, 0.5843], ["Pt", "4a", 0.3371, 0.3365, 0.9067], ["O", "4a", 0.001, 0.1682, 0.9744], ["O", "4a", 0.0075, 0.4813, 0.4702], ["O", "4a", 0.0089, 0.1567, 0.5145], ["O", "4a", 0.1541, 0.0064, 0.7557], ["O", "4a", 0.1751, 0.3299, 0.7462], ["O", "4a", 0.2623, 0.0903, 0.9848], ["O", "4a", 0.2635, 0.4039, 0.4236], ["O", "4a", 0.2623, 0.4068, 0.0659], ["O", "4a", 0.2664, 0.2586, 0.4255], ["O", "4a", 0.2737, 0.2625, 0.0656], ["O", "4a", 0.3849, 0.0876, 0.3037], ["O", "4a", 0.3948, 0.4109, 0.7429], ["O", "4a", 0.3984, 0.0937, 0.7262], ["O", "4a", 0.4073, 0.2626, 0.7486]], "relaxed_in": "r²SCAN", "starting_structure": "a calculated one from the Materials Project", "slab": {"atoms": 144, "thickness_A": 15.2, "surface_cell": {"a": 8.73, "b": 17.6, "gamma": 89.4}}}, "values": {"mean_surface_energy_J_per_m2": 0.63, "work_function_eV": [2.78, 3.0], "mean_tensile_surface_stress_averaged_over_directions_N_per_m": 1.0, "outer_atoms_move_out_from_slab_middle_A": [{"Ba": -0.2}, {"Ba": {"least": -0.41, "greatest": -0.14}, "O": 0.17}], "moment_within_spheres_of_topmost_atoms_μB": [{"Pt": 0.0}, {"Pt": 0.21}], "their_moment_within_spheres_in_the_crystal_μB": [{"Pt": 0.31}, {"Pt": 0.21}]}, "ground_state": {"method": "r²SCAN", "program": "dft", "energy_above_hull_meV_per_atom": 85, "magnetic_order": "ferromagnetic", "kind_of_order_is_decided_in_this_method": false}, "notes_on_the_results": {"notes": ["The cut breaks 21.5 Ba–O (2.57 to 3.31 Å) bonds per nm², besides 1.3 Ba–O (3.42 Å) contacts, for the two new faces together.", "Another cut of this face gives 0.72 J/m², as the mean of its two sides.", "The remaining notes are on the crystal's structure and ground state.", "The magnetic order is undecided, since the lowest states are too close to rank with confidence.", "The ground state's Fermi level lies about 0.5 eV below a gap of about 0.5 eV, with 4 holes between them for every 48 atoms."]}, "run_times": {"this_property": ["The learned potential PET-OMat, first guess at the structure, which DFT may not use (48 atoms): 12 s on 4 vCPUs (Intel Xeon).", "The learned potential PET-OMat, screening and relaxations of candidate slabs, 4 runs: from 1.9 min (at most 96 atoms, 1 face) to 6.4 min (at most 155 atoms, 6 faces) on 16 vCPUs, summing to 15 min.", "r²SCAN relaxation in a fixed cell, 2 runs (144 atoms, 15 k-points, spin-polarised, cell with vacuum, 8 steps): 19 to 22 min each on 32 vCPUs (Intel Xeon).", "r²SCAN relaxation in a fixed cell, 4 runs (96 atoms, 20 k-points, spin-polarised, cell with vacuum): from 12 min (9 steps) to 34 min (10 steps) on 16 vCPUs (Intel Xeon), summing to 91 min.", "r²SCAN single point, 4 runs (spin-polarised): from 7.2 min (48 atoms, 336 k-points) to 16 min (144 atoms, 28 k-points, cell with vacuum) on 32 vCPUs (Intel Xeon), summing to 50 min.", "r²SCAN single point, 4 runs (96 atoms, 42 k-points, spin-polarised, cell with vacuum): 15 to 24 min each on 16 vCPUs (Intel Xeon), summing to 76 min.", "r²SCAN single point (48 atoms, 364 k-points, spin-polarised): 24 s on one H100 GPU.", "Together these used 97 vCPU-hours and 24 s of an H100.", "These runs were for 6 cuts of its faces together."]}}